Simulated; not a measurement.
{"formula": "LaNiIn4", "space_group": "Cmcm", "property": "shifts of the vibrations at Γ with pressure", "method": {"name": "harmonic modes at Γ, from force constants by perturbation theory in r²SCAN, in cells with 2% less and more volume, with the shape and atoms relaxed", "program": "The DFT code, with our own scripts for the modes and their slopes", "known_error": "In our only test on a metal, Sb, the slope was nearly twice the measured one, while in 14 insulators without moments, half of 62 measured slopes, all under 10 cm⁻¹ per GPa, were met within 0.4."}, "notes": ["A Grüneisen parameter is −d ln ν/d ln V, and a slope is that times the frequency over the bulk modulus, both at zero pressure and 0 K.", "In our tests, two codes' Grüneisen parameters differed by up to 0.15 for lines above 170 cm⁻¹, and mostly by up to 0.4 for those from 90 to 150, and none under 90 was compared. For a line near 90 cm⁻¹ that pressure softens fast, they were −5.9 and −4.4.", "In our tests on 20 non-magnetic metals in r²SCAN, 1.5 times the k-points along each axis changed the highest line's Grüneisen parameter by 3% or less in 18, and by 10 and 14% in the other two.", "The k-points can move a metal's low modes far: in our tests a denser mesh raised one by half in one metal, and made a large imaginary one real in another."], "caution": "Some of these results are doubtful; see the notes after them.", "structure": {"cell": {"a": 4.497, "b": 16.949, "c": 7.24}, "sites": [["La", "4c", 0, 0.3831, 0.25], ["Ni", "4c", 0, 0.7263, 0.25], ["In", "4a", 0, 0, 0], ["In", "4c", 0, 0.5768, 0.25], ["In", "8f", 0, 0.1899, 0.0495]], "relaxed_in": "r²SCAN", "starting_structure": "a measured one from the Crystallography Open Database"}, "values": {"highest_mode_slope_cm-1_per_GPa": 4.9, "highest_mode_gruneisen_parameter": 1.61, "least_gruneisen_parameter_of_modes_from_50_cm-1": 1.2, "modes": [{"frequency_cm-1": 55, "symmetry": "B1u", "allowed_in": "infrared", "gruneisen_parameter": 1.9, "slope_cm-1_per_GPa": 1.5, "kinetic_energy_and_motion": "In 90%"}, {"frequency_cm-1": 58, "symmetry": "B3g", "allowed_in": "Raman", "gruneisen_parameter": 1.9, "slope_cm-1_per_GPa": 1.5, "kinetic_energy_and_motion": "La 55%, In 43%"}, {"frequency_cm-1": 62, "symmetry": "B1u", "allowed_in": "infrared", "gruneisen_parameter": 2.0, "slope_cm-1_per_GPa": 1.8, "kinetic_energy_and_motion": "In 80%, La 16%"}, {"frequency_cm-1": 67, "symmetry": "B3u", "allowed_in": "infrared", "gruneisen_parameter": 1.7, "slope_cm-1_per_GPa": 1.6, "kinetic_energy_and_motion": "In 84%, Ni 15%"}, {"frequency_cm-1": 68, "symmetry": "B2u", "allowed_in": "infrared", "gruneisen_parameter": 2.5, "slope_cm-1_per_GPa": 2.4, "kinetic_energy_and_motion": "In 88%"}, {"frequency_cm-1": 72, "symmetry": "B1g", "allowed_in": "Raman", "gruneisen_parameter": 1.2, "slope_cm-1_per_GPa": 1.2, "kinetic_energy_and_motion": "In 56%, La 25%, Ni 18%"}, {"frequency_cm-1": 80, "symmetry": "B1u", "allowed_in": "infrared", "gruneisen_parameter": 1.8, "slope_cm-1_per_GPa": 2.0, "kinetic_energy_and_motion": "In 97%"}, {"frequency_cm-1": 81, "symmetry": "Ag", "allowed_in": "Raman", "gruneisen_parameter": 1.6, "slope_cm-1_per_GPa": 1.8, "kinetic_energy_and_motion": "La 56%, In 36%"}, {"frequency_cm-1": 84, "symmetry": "Au", "allowed_in": "neither Raman nor infrared", "gruneisen_parameter": 2.1, "slope_cm-1_per_GPa": 2.5, "kinetic_energy_and_motion": "In 100%"}, {"frequency_cm-1": 88, "symmetry": "B3g", "allowed_in": "Raman", "gruneisen_parameter": 1.7, "slope_cm-1_per_GPa": 2.1, "kinetic_energy_and_motion": "In 95%"}, {"frequency_cm-1": 91, "symmetry": "Au", "allowed_in": "neither Raman nor infrared", "gruneisen_parameter": 2.2, "slope_cm-1_per_GPa": 2.8, "kinetic_energy_and_motion": "In 100%"}, {"frequency_cm-1": 93, "symmetry": "B1g", "allowed_in": "Raman", "gruneisen_parameter": 1.9, "slope_cm-1_per_GPa": 2.5, "kinetic_energy_and_motion": "In 83%"}, {"frequency_cm-1": 94, "symmetry": "B1u", "allowed_in": "infrared", "gruneisen_parameter": 2.3, "slope_cm-1_per_GPa": 3.0, "kinetic_energy_and_motion": "In 75%, La 20%"}, {"frequency_cm-1": 100, "symmetry": "B3u", "allowed_in": "infrared", "gruneisen_parameter": 2.2, "slope_cm-1_per_GPa": 3.2, "kinetic_energy_and_motion": "In 48%, La 48%"}, {"frequency_cm-1": 102, "symmetry": "B2u", "allowed_in": "infrared", "gruneisen_parameter": 2.5, "slope_cm-1_per_GPa": 3.5, "kinetic_energy_and_motion": "In 95%"}, {"frequency_cm-1": 102, "symmetry": "B3g", "allowed_in": "Raman", "gruneisen_parameter": 1.6, "slope_cm-1_per_GPa": 2.2, "kinetic_energy_and_motion": "In 84%"}, {"frequency_cm-1": 108, "symmetry": "B2u", "allowed_in": "infrared", "gruneisen_parameter": 1.9, "slope_cm-1_per_GPa": 2.9, "kinetic_energy_and_motion": "In 78%, La 19%"}, {"frequency_cm-1": 110, "symmetry": "B1g", "allowed_in": "Raman", "gruneisen_parameter": 2.0, "slope_cm-1_per_GPa": 3.1, "kinetic_energy_and_motion": "La 57%, Ni 33%"}, {"frequency_cm-1": 112, "symmetry": "Ag", "allowed_in": "Raman", "gruneisen_parameter": 1.6, "slope_cm-1_per_GPa": 2.6, "kinetic_energy_and_motion": "In 68%, Ni 20%"}, {"frequency_cm-1": 118, "symmetry": "B2u", "allowed_in": "infrared", "gruneisen_parameter": 2.2, "slope_cm-1_per_GPa": 3.6, "kinetic_energy_and_motion": "In 47%, La 40%"}, {"frequency_cm-1": 118, "symmetry": "B3u", "allowed_in": "infrared", "gruneisen_parameter": 2.3, "slope_cm-1_per_GPa": 3.9, "kinetic_energy_and_motion": "In 60%, La 26%"}, {"frequency_cm-1": 118, "symmetry": "B3g", "allowed_in": "Raman", "gruneisen_parameter": 1.9, "slope_cm-1_per_GPa": 3.2, "kinetic_energy_and_motion": "In 60%, La 36%"}, {"frequency_cm-1": 123, "symmetry": "Ag", "allowed_in": "Raman", "gruneisen_parameter": 1.8, "slope_cm-1_per_GPa": 3.2, "kinetic_energy_and_motion": "In 67%, La 25%"}, {"frequency_cm-1": 124, "symmetry": "B2g", "allowed_in": "Raman", "gruneisen_parameter": 1.4, "slope_cm-1_per_GPa": 2.5, "kinetic_energy_and_motion": "In 100%"}, {"frequency_cm-1": 131, "symmetry": "B1u", "allowed_in": "infrared", "gruneisen_parameter": 2.2, "slope_cm-1_per_GPa": 4.0, "kinetic_energy_and_motion": "In 61%, La 38%"}, {"frequency_cm-1": 153, "symmetry": "B3u", "allowed_in": "infrared", "gruneisen_parameter": 2.3, "slope_cm-1_per_GPa": 4.9, "kinetic_energy_and_motion": "Ni 59%, In 37%"}, {"frequency_cm-1": 158, "symmetry": "Ag", "allowed_in": "Raman", "gruneisen_parameter": 1.6, "slope_cm-1_per_GPa": 3.5, "kinetic_energy_and_motion": "In 88%"}, {"frequency_cm-1": 168, "symmetry": "B1g", "allowed_in": "Raman", "gruneisen_parameter": 2.1, "slope_cm-1_per_GPa": 5.0, "kinetic_energy_and_motion": "In 50%, Ni 45%"}, {"frequency_cm-1": 177, "symmetry": "B2u", "allowed_in": "infrared", "gruneisen_parameter": 1.59, "slope_cm-1_per_GPa": 4.0, "kinetic_energy_and_motion": "In 93%"}, {"frequency_cm-1": 194, "symmetry": "B1u", "allowed_in": "infrared", "gruneisen_parameter": 1.89, "slope_cm-1_per_GPa": 5.2, "kinetic_energy_and_motion": "Ni 72%, In 28%"}, {"frequency_cm-1": 199, "symmetry": "B3g", "allowed_in": "Raman", "gruneisen_parameter": 1.75, "slope_cm-1_per_GPa": 4.9, "kinetic_energy_and_motion": "Ni 83%, In 17%"}, {"frequency_cm-1": 207, "symmetry": "B2u", "allowed_in": "infrared", "gruneisen_parameter": 1.52, "slope_cm-1_per_GPa": 4.4, "kinetic_energy_and_motion": "Ni 71%, In 29%"}, {"frequency_cm-1": 216, "symmetry": "Ag", "allowed_in": "Raman", "gruneisen_parameter": 1.61, "slope_cm-1_per_GPa": 4.9, "kinetic_energy_and_motion": "Ni 59%, In 41%"}], "bulk_modulus_GPa": 71, "percent_change_of_axes_for_1_percent_of_volume": {"a": 0.3, "b": 0.36, "c": 0.34}}, "ground_state": {"method": "r²SCAN", "program": "dft", "energy_above_hull_meV_per_atom": 0, "magnetic_order": "none"}, "notes_on_the_results": {"notes": ["If it's really a metal, free electrons largely hide the infrared lines.", "A separate calculation of its harmonic spectrum, by frozen waves, found no imaginary mode at its own wavevectors."]}, "run_times": {"this_property": ["r²SCAN relaxation in a fixed cell, 8 runs (12 atoms, 360 k-points): from 13 s (2 steps) to 62 s (3 steps) on 16 vCPUs, summing to 3.3 min.", "r²SCAN DFPT Γ-point phonons with their ground state, 3 runs (12 atoms, 360 k-points): 28 to 39 min each on 16 vCPUs (AMD EPYC), summing to 98 min.", "Together these used 27 vCPU-hours."]}}